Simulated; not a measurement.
{"material": "amorphous SiO₂/largely crystalline HfO₂ with an oxide layer of Eu, at 3.6×10¹⁴ cations/cm²", "family": "thinner and thicker dipole layers between amorphous silica and largely crystalline hafnia", "design": {"dopant": "Eu", "codopant": null, "share": 50, "cations": 4}, "added_cations_1e14_per_cm2": {"Eu": 3.63}, "method": "Learned potentials made this structure. NEP89 quenched the two films, and PET-MAD relaxed them, and then, with every mass set to 25 u, melted the middle of the stack at 5000 K, held it at 3200 K for 4.5 ps, cooled it to 1400 K in 9 ps and then to 100 K, and relaxed it. r²SCAN in VASP at 420 eV (PAW, Γ point, dipole correction) then relaxed it for up to 12 steps, towards 0.12 eV/Å. Atoms tagged 0 stayed where the potentials put them, and those tagged 2 moved as one body. A threshold shift is the vacuum step of a blank, which is the same stack with a layer of HfO₂, less this stack's. The learned potential is poor for open 4f shells, so it melted Y in place of Eu, and only the DFT relaxation tells the two apart. There Eu is trivalent, with its 4f electrons held in the core, so their levels are left out of the gap. Our DFT code has no PAW file of Eu, Gd or Yb with 4f in the core, so VASP calculated these cells. The undoped ones are our DFT code's. The blank's layer has as many cations as this one. What HSE06 adds to the blank is taken from a blank with eight. No cell was tested for whether bonds still join the silica to the hafnia.", "check_against_measurements": "At this dose the method failed its check. With La, Al and Y, mean shifts from the blank were 0.165 V off, where predicting no shift gives 0.166, though the three came out in the measured order. From the stack with no layer, which wasn't the check's zero, they were 0.05 V off. The measured values were interpolated or scaled from other doses, and the other elements and quantities are unchecked at this one. No measured shift was compared for Eu.", "limits": "There is no silicon channel, gate metal or fixed charge, and the layer was put at the interface by hand. The potentials have no explicit long-range electrostatics. PET-MAD's energies favour large dipoles more than r²SCAN's do, so it probably exaggerates differences between layers. The slab's free faces can set its gap. The melt's height is fixed by an assumed volume for each oxide, which the added thickness mostly repeats.", "note": "This is one small glass. Its step scatters from glass to glass by 0.6 to 1.2 V, depending on the layer, so only the mean of many is a prediction. A state's shares are of its weight inside VASP's PAW spheres, and another division would give other shares.", "zero_of_the_shifts": "The blank only adds HfO₂ to HfO₂, which should shift nothing, yet its vacuum step lies 0.21 ± 0.05 V from that of the stack with no layer, for an unknown cause. So the zero of these shifts is unsure by about that much, and those from the blank were mostly more negative than the measured ones.", "threshold_shift_of_all_cells_V": {"mean": -0.26, "standard_error": 0.078, "cells": 127, "mean_from_the_stack_with_no_layer": -0.049}, "r2SCAN": {"vacuum_step_hafnia_less_silica_eV": -0.871, "slab_gap_eV": 4.136, "highest_filled_state_shares": {"Si": 0.0, "O": 0.9, "Hf": 0.07, "Eu": 0.03}, "lowest_empty_state_shares": {"Si": 0.0, "O": 0.17, "Hf": 0.82, "Eu": 0.01}, "threshold_shift_V": -0.842, "largest_force_left_eV_per_angstrom": 0.917, "dopants": {"Eu": {"effective_coordination_number": 4.42, "oxygen_bond_angstrom": 2.28, "share_of_its_oxygens_on_Si": 0.19, "share_of_its_oxygens_on_Hf": 0.88}}, "Si_O_Si_bridges": 44, "oxygens_on_one_Si": 8, "O_O_bonds": 0}, "structure_from_the_learned_potentials": {"cell_angstrom": [10.5, 10.5, 29.0], "elements": "Si O Si O O O O Si Si Si O Si Si O O O O O Si O O O Si Si O O Si O O Si Si O Si O O O O O Si O O Si O O O O O Si Si O O O O Si Si O O O O O O Si Si O O O O Si O Si O O O Hf Hf O Hf Hf O Hf Hf O O O O O O O O O Hf Hf Hf O O O O O O O Hf Hf Hf Hf O O O O Hf O O O Hf O O Hf O O O O O Hf O O O O O Hf O O O O Hf O Hf Hf Hf Hf O O O O O Hf O Eu O O Eu O Eu O Eu O", "tags": "1111100100001101100111010101011000010011100001010010110000011100101110112221112112112111112221111212111212121111121222121121221211121111121112211111111111", "positions_angstrom": [[6.384, 6.993, 9.981], [2.663, 6.513, 13.556], [1.206, 3.554, 10.986], [3.38, 0.95, 12.51], [7.261, 0.384, 10.285], [4.228, 0.771, 6.405], [3.615, 0.023, 8.76], [0.114, 6.379, 10.564], [8.544, 1.323, 6.521], [1.654, 8.799, 7.025], [7.317, 7.693, 6.502], [6.32, 3.353, 6.557], [6.457, 9.267, 13.759], [6.944, 3.208, 10.621], [10.498, 6.438, 8.946], [6.439, 6.077, 11.392], [9.163, 6.762, 11.018], [3.289, 8.769, 6.856], [4.272, 9.977, 7.375], [6.958, 8.347, 10.6], [0.896, 10.465, 12.537], [0.288, 4.481, 14.184], [1.027, 1.058, 6.236], [5.684, 3.081, 9.58], [3.034, 5.487, 8.422], [4.623, 2.074, 10.355], [7.544, 6.204, 7.145], [1.145, 7.406, 11.273], [8.376, 9.32, 8.385], [3.921, 2.314, 11.823], [6.833, 3.016, 12.238], [3.107, 3.1, 7.531], [0.102, 6.146, 7.366], [7.594, 2.522, 5.972], [7.888, 10.376, 6.105], [9.768, 0.128, 10.364], [9.104, 5.886, 6.838], [1.35, 9.315, 8.567], [0.418, 0.819, 11.254], [7.5, 4.089, 13.241], [0.504, 4.959, 11.261], [2.081, 4.222, 8.066], [1.308, 1.248, 7.842], [0.946, 4.78, 7.059], [2.177, 1.953, 5.458], [0.161, 2.396, 11.498], [8.712, 1.345, 8.165], [7.086, 0.135, 11.868], [7.343, 9.203, 7.105], [6.665, 4.953, 6.564], [8.756, 6.648, 13.844], [1.139, 9.95, 5.978], [5.691, 10.212, 12.644], [4.012, 5.814, 9.65], [8.544, 0.18, 9.289], [5.803, 9.532, 7.497], [6.145, 2.661, 8.036], [0.892, 7.412, 6.717], [7.179, 6.339, 8.724], [3.069, 8.742, 12.141], [1.428, 3.559, 9.389], [2.498, 10.104, 12.836], [2.012, 0.276, 8.953], [4.918, 3.121, 5.72], [2.652, 3.349, 11.735], [10.025, 1.533, 5.876], [1.798, 0.83, 10.401], [2.546, 7.173, 12.065], [4.964, 4.515, 9.638], [3.613, 2.255, 6.231], [4.878, 7.136, 9.373], [6.006, 7.71, 13.688], [2.047, 9.677, 21.693], [9.053, 8.005, 22.823], [0.314, 5.569, 21.215], [2.785, 2.904, 14.801], [9.034, 2.729, 20.711], [8.924, 4.9, 14.586], [9.062, 4.579, 21.72], [7.415, 4.735, 17.423], [5.318, 7.377, 18.863], [7.304, 6.76, 22.951], [5.281, 2.042, 18.737], [7.367, 1.144, 20.38], [5.551, 1.613, 22.397], [6.722, 9.768, 15.219], [8.629, 10.39, 17.64], [7.064, 2.876, 17.048], [1.663, 4.662, 16.762], [7.204, 8.069, 18.997], [3.794, 0.278, 22.23], [7.295, 0.277, 22.242], [5.55, 8.014, 22.817], [3.65, 1.146, 20.413], [3.508, 6.22, 19.235], [0.032, 8.882, 19.067], [2.173, 2.809, 18.514], [3.805, 9.2, 23.533], [2.279, 7.654, 17.116], [9.054, 1.609, 22.413], [0.013, 0.366, 18.463], [0.308, 3.528, 17.784], [4.104, 0.239, 18.493], [3.814, 5.572, 21.213], [5.449, 7.876, 16.9], [2.052, 1.613, 22.395], [8.214, 5.54, 19.185], [2.042, 7.106, 21.016], [7.263, 1.368, 18.284], [3.83, 3.748, 20.183], [9.209, 2.235, 18.706], [5.691, 5.406, 18.276], [2.087, 2.714, 20.586], [5.564, 4.586, 21.71], [7.044, 5.321, 15.562], [0.292, 0.275, 22.24], [5.544, 7.106, 21.011], [3.803, 6.758, 22.954], [5.181, 3.084, 12.651], [0.299, 9.195, 23.542], [1.955, 10.337, 18.295], [7.27, 8.914, 16.988], [7.293, 9.198, 23.542], [3.347, 6.106, 11.101], [2.063, 4.583, 21.712], [0.304, 6.754, 22.96], [7.254, 3.586, 20.26], [7.318, 5.57, 21.213], [0.463, 6.286, 19.231], [8.685, 7.506, 16.96], [2.486, 9.836, 14.426], [5.552, 9.678, 21.681], [2.15, 4.73, 14.821], [0.336, 1.138, 20.369], [7.821, 7.331, 12.219], [9.173, 7.316, 18.874], [5.506, 2.695, 20.675], [2.049, 8.009, 22.822], [3.906, 8.837, 19.233], [0.404, 1.705, 16.871], [0.286, 3.722, 20.046], [9.056, 7.102, 21.015], [9.047, 9.673, 21.696], [1.944, 8.006, 18.991], [6.066, 10.249, 18.065], [3.683, 4.487, 17.822], [7.9, 9.433, 12.781], [9.369, 4.49, 16.647], [5.568, 5.464, 14.056], [3.878, 0.015, 16.537], [3.628, 8.322, 15.717], [4.064, 5.353, 15.569], [2.224, 1.112, 15.751], [7.487, 1.56, 12.553]]}, "structure_after_r2SCAN": {"cell_angstrom": [10.5, 10.5, 29.0], "elements": "Si O Si O O O O Si Si Si O Si Si O O O O O Si O O O Si Si O O Si O O Si Si O Si O O O O O Si O O Si O O O O O Si Si O O O O Si Si O O O O O O Si Si O O O O Si O Si O O O Hf Hf O Hf Hf O Hf Hf O O O O O O O O O Hf Hf Hf O O O O O O O Hf Hf Hf Hf O O O O Hf O O O Hf O O Hf O O O O O Hf O O O O O Hf O O O O Hf O Hf Hf Hf Hf O O O O O Hf O Eu O O Eu O Eu O Eu O", "tags": "1111100100001101100111010101011000010011100001010010110000011100101110112221112112112111112221111212111212121111121222121121221211121111121112211111111111", "positions_angstrom": [[6.38, 7.03, 9.957], [2.388, 6.774, 13.446], [1.198, 3.662, 10.94], [3.312, 1.17, 12.535], [7.241, 0.447, 10.238], [4.228, 0.771, 6.405], [3.615, 0.023, 8.76], [0.041, 6.462, 10.556], [8.544, 1.323, 6.521], [1.654, 8.799, 7.025], [7.317, 7.693, 6.502], [6.32, 3.353, 6.557], [6.229, 9.395, 13.65], [6.959, 3.302, 10.572], [10.498, 6.438, 8.946], [6.352, 6.164, 11.39], [9.086, 6.758, 11.061], [3.289, 8.769, 6.856], [4.272, 9.977, 7.375], [6.982, 8.392, 10.534], [0.877, 10.666, 12.613], [0.01, 4.554, 14.243], [1.027, 1.058, 6.236], [5.684, 3.135, 9.56], [3.034, 5.487, 8.422], [4.65, 2.104, 10.336], [7.544, 6.204, 7.145], [1.055, 7.59, 11.126], [8.376, 9.32, 8.385], [3.921, 2.453, 11.764], [6.819, 3.159, 12.194], [3.107, 3.1, 7.531], [0.102, 6.146, 7.366], [7.594, 2.522, 5.972], [7.888, 10.376, 6.105], [9.747, 0.184, 10.402], [9.104, 5.886, 6.838], [1.35, 9.315, 8.567], [0.4, 0.918, 11.255], [7.483, 4.236, 13.169], [0.575, 5.092, 11.262], [2.081, 4.222, 8.066], [1.308, 1.248, 7.842], [0.946, 4.78, 7.059], [2.177, 1.953, 5.458], [0.176, 2.502, 11.49], [8.712, 1.345, 8.165], [7.004, 0.255, 11.815], [7.343, 9.203, 7.105], [6.665, 4.953, 6.564], [8.749, 6.897, 13.851], [1.139, 9.95, 5.978], [5.553, 10.317, 12.446], [4.0, 5.88, 9.645], [8.544, 0.18, 9.289], [5.803, 9.532, 7.497], [6.145, 2.661, 8.036], [0.892, 7.412, 6.717], [7.179, 6.339, 8.724], [2.986, 8.94, 12.031], [1.344, 3.578, 9.343], [2.509, 10.274, 12.826], [2.012, 0.276, 8.953], [4.918, 3.121, 5.72], [2.687, 3.491, 11.57], [10.025, 1.533, 5.876], [1.774, 0.832, 10.402], [2.434, 7.385, 11.939], [4.932, 4.558, 9.666], [3.613, 2.255, 6.231], [4.887, 7.176, 9.308], [5.858, 7.833, 13.529], [1.516, 10.203, 21.678], [8.522, 8.532, 22.809], [-0.217, 6.095, 21.2], [2.72, 3.474, 14.487], [8.525, 3.251, 20.692], [8.67, 5.147, 14.595], [8.531, 5.106, 21.706], [7.011, 5.517, 17.31], [4.766, 7.923, 18.887], [6.772, 7.287, 22.936], [4.72, 2.737, 18.707], [6.805, 1.669, 20.341], [5.02, 2.139, 22.383], [6.343, 10.013, 15.084], [8.058, 10.962, 17.605], [6.62, 3.617, 17.151], [1.372, 4.888, 16.697], [6.624, 8.751, 19.045], [3.263, 0.804, 22.216], [6.764, 0.803, 22.227], [5.019, 8.54, 22.802], [3.172, 1.681, 20.419], [3.066, 6.678, 19.243], [-0.594, 9.415, 18.968], [1.629, 3.164, 18.628], [3.274, 9.726, 23.519], [1.672, 8.087, 17.148], [8.522, 2.136, 22.399], [-0.505, 0.884, 18.441], [-0.092, 3.932, 17.75], [3.445, 0.896, 18.45], [3.282, 6.098, 21.199], [4.884, 8.51, 16.936], [1.521, 2.14, 22.381], [7.606, 6.114, 19.219], [1.511, 7.633, 21.002], [6.711, 1.997, 18.257], [3.293, 4.256, 20.234], [8.746, 2.745, 18.67], [5.224, 6.032, 18.089], [1.541, 3.248, 20.64], [5.033, 5.112, 21.696], [6.698, 5.652, 15.304], [-0.239, 0.802, 22.226], [5.013, 7.632, 20.996], [3.272, 7.285, 22.939], [5.159, 3.252, 12.574], [-0.232, 9.722, 23.527], [1.411, 10.68, 18.478], [6.681, 9.506, 17.037], [6.762, 9.724, 23.527], [3.323, 6.294, 11.082], [1.532, 5.11, 21.697], [-0.227, 7.281, 22.945], [6.744, 4.099, 20.295], [6.787, 6.096, 21.198], [-0.126, 6.864, 19.258], [7.852, 7.795, 17.042], [2.564, 10.032, 14.413], [5.021, 10.204, 21.667], [1.835, 5.123, 14.764], [-0.228, 1.642, 20.375], [7.746, 7.445, 12.235], [8.582, 7.879, 18.93], [4.985, 3.234, 20.698], [1.518, 8.535, 22.807], [3.4, 9.393, 19.137], [0.01, 2.14, 16.812], [-0.234, 4.253, 20.044], [8.525, 7.628, 21.001], [8.516, 10.199, 21.681], [1.395, 8.629, 18.99], [5.448, 10.96, 17.876], [3.374, 4.717, 17.9], [7.756, 9.553, 12.78], [9.007, 5.005, 16.655], [5.179, 5.604, 13.844], [3.111, 1.334, 16.596], [3.129, 8.173, 15.632], [3.691, 5.897, 15.527], [1.632, 1.659, 15.185], [7.384, 1.669, 12.524]]}, "run_times": ["melt and quench of 2 cells with the learned potential PET-MAD, 64 runs (154 atoms): 1,886 to 5,614 s each on 4 vCPUs (AMD EPYC, Intel Xeon).", "r²SCAN relaxation in VASP, 127 runs (154 atoms): 874 to 3,984 s each on 16 vCPUs (AMD EPYC, Intel Xeon).", "HSE06 single point in VASP, 4 runs (154 atoms): 1,485 to 1,872 s each on 16 vCPUs (AMD EPYC, Intel Xeon)."]}